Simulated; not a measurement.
{"formula": "CrRh3Se4", "space_group": "P-43m", "property": "magnetic ordering temperature, exchange couplings and magnons", "method": {"name": "r²SCAN linear response, with a classical Monte Carlo", "program": "The DFT code and UppASD 6.0.2"}, "notes": ["The spins are turned slightly, with all the electrons free to relax, and the energy is mapped on E = −Σ J e·e over pairs of unit vectors, so a positive J favours parallel spins.", "The model leaves out anisotropy, which can hold a collinear order against a small gain.", "The Curie–Weiss temperature is much rougher than an ordering temperature, and can have the wrong sign where couplings compete.", "A coupling's neighbours are the number of such pairs that an atom of its first site has, on average.", "The remaining notes are on the crystal's structure and ground state.", "Without a U, r²SCAN can turn an insulating sulfide or selenide with moments into a metal, as r²SCAN did GaV₄S₈ in our tests, though most such metals had no gap in HSE06 either.", "r²SCAN can give a metal moments that are too large, or that the real one lacks, and can choose the wrong order."], "caution": "Some of these results are doubtful; see the notes after them.", "structure": {"cell": {"a": 5.592}, "sites": [["Cr", "1a", 0, 0, 0], ["Rh", "3d", 0.5, 0, 0], ["Se", "4e", 0.2457, 0.2457, 0.2457]], "relaxed_in": "r²SCAN", "starting_structure": "a calculated one from the Alexandria database"}, "values": {"neel_temperature_K": null, "mean_field_temperature_K": null, "curie_weiss_temperature_K": 295, "model_keeps_the_order": false, "magnon_bandwidth_meV": null, "mean_spins_with_what_they_induce_μB": {"Cr": 1.04}, "chief_couplings": [{"pair": "Cr–Cr", "distance_Å": 5.59, "neighbours": 6, "spins": "33% opposed", "J_meV": 16.4}, {"pair": "Cr–Cr", "distance_Å": 7.91, "neighbours": 4, "spins": "parallel", "J_meV": -1.8}, {"pair": "Cr–Cr", "distance_Å": 7.91, "neighbours": 8, "spins": "opposed", "J_meV": -0.9}, {"pair": "Cr–Cr", "distance_Å": 9.69, "neighbours": 8, "spins": "opposed", "J_meV": -1.7}, {"pair": "Cr–Cr", "distance_Å": 11.18, "neighbours": 2, "spins": "parallel", "J_meV": 2.4}, {"pair": "Cr–Cr", "distance_Å": 11.18, "neighbours": 4, "spins": "parallel", "J_meV": 0.2}]}, "ground_state": {"method": "r²SCAN", "program": "dft", "energy_above_hull_meV_per_atom": 199, "magnetic_order": "antiferromagnetic", "kind_of_order_is_decided_in_this_method": false}, "notes_on_the_results": {"notes": ["With all its spins parallel, the crystal lies 3.5 meV per spin above this order in r²SCAN, which is far more than in the model. So its spins don't follow the model, and none of these values can be relied on.", "In this calculation it is a metal.", "All of one atom's couplings add up to: Cr +48.5 meV. In such a sum each counts as positive where it favours this order. The model fades them out between 12 and 24 Å, and each sum is of the faded ones, though the chief couplings are given whole. Pairs that the crystal's symmetry relates have different couplings in this order, which no Heisenberg model on a rigid lattice would give. The couplings are therefore averaged, and then add up to: Cr +58.5 meV. In the model, parallel spins lie 8.9 meV per spin below this order, with the structure held.", "Cooled in UppASD, the model ends in another collinear order, 8.9 meV per spin below this order. That gain is 23.3% of the cooled state's energy. In that state the Cr–Cr pairs at 5.59 Å that are opposed in this order have a mean cosine of +1.00, and the Cr–Cr pairs at 9.69 Å that are opposed in this order have a mean cosine of +1.00. That is for the averaged couplings. With those that were calculated, a small turn lowers this order's energy markedly, so a canted state or another order may lie lower.", "In a classical Monte Carlo (UppASD) the cooled state orders at 179 K, against 295 K in mean field. Since that state isn't the collinear order that was calculated, neither of its temperatures is given as a value. Couplings from small turns may not hold so far from the calculated order, so they suggest only that turning some spins would lower it. Moments this small change their size as they turn, which the model leaves out, so the temperatures may be wrong by a factor of two or more.", "The response is on a k-mesh of 405 points, with a smearing of 0.1 eV.", "A metal's distant couplings converge slowly. In our test on 142 metals of up to 16 atoms, by the force theorem, a k-mesh 1.5 times as fine, with the couplings faded out by 36 Å, changed the mean-field temperature by a median 1%. It changed those stiffnesses and magnon speeds that we would give as values by a median 3%, and one in ten by over 14%, and it reversed the order's stability against small turns in 9 of the metals.", "The remaining notes are on the crystal's structure and ground state.", "The magnetic order is undecided, since the lowest states are too close to rank with confidence."]}, "run_times": {"this_property": ["r²SCAN single point (16 atoms, 75 k-points, spin-polarised, light settings): 38 s on 4 vCPUs (Intel Xeon).", "r²SCAN single point with exchange couplings (16 atoms, 405 k-points, spin-polarised): 11 min on 16 vCPUs (Intel Xeon).", "UppASD, classical Heisenberg Monte Carlo temperature scan with the model's ground state (2 spins and 340 couplings per cell, supercells of some thousands of spins): 3.5 min on 2 vCPUs (AMD EPYC).", "Together these used 3.0 vCPU-hours."]}}